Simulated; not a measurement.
{"formula": "C4H6FO6Tb", "space_group": "C2/m", "property": "orbital make-up of the electronic states", "method": {"name": "r²SCAN+rVV10, with Löwdin's projections of the states", "program": "our DFT code", "known_error": "In our tests on 61 crystals, our DFT code and VASP agreed within 0.05 eV on a centre and 1 point on a share nine times in ten, but another choice of orbitals often changes a share by 10 to 60% of itself, and typically moves a centre by 0.1 eV, or by 0.3 for an early metal's d and 0.7 for a metal's p."}, "notes": ["Our DFT code projects the states on free atoms' orbitals, made orthogonal by Löwdin's method, and our own script averages over energy, so counts and shares are approximate.", "A shell's centre is the mean energy of the middle 80% of its filled states, over all its element's atoms, and its marks are the means around their 10% and 90% points. Its count includes its share of the bonds, so a formally empty shell has one too.", "What a shell has below the lowest energy that is counted, as in the 2s bands of N, O and F, is left out, so its count can be short.", "Energies are from the valence-band top, and states are counted down to −12 eV. A shell may have gaps between its marks, so its centre is a mean and needn't be a level. Weight in a distant band can pull a mark far out, and the centre too.", "The shares of the highest filled and the lowest empty state are means over any states that are degenerate with them. Those within 0.3 eV can differ, since a flatter band nearby can outweigh that state.", "The rest of the states lies in shells that aren't named, such as most elements' outer s, or in no orbital, as between the atoms. Most metals' empty p shells aren't projected on, so their neighbours' counts and shares take in part of that weight.", "The d shell of Tb is wide enough to take in part of the neighbours' states, so its weight in the filled states can be too high.", "The remaining notes are on the crystal's structure and ground state.", "Tb is calculated as trivalent, with its 4f electrons held in the core, so their moment and levels are left out. Its PAW file is pslibrary's, regenerated with an added f projector that was set by agreement with VASP.", "Tb's filled 4f level can really lie above the anions' bands, and narrow the gap greatly.", "The gap in r²SCAN+rVV10 is usually too narrow, unless a real 4f level lies inside it."], "values": {"filled_shells": {"Tb 5d": {"electrons_per_atom": 1.1, "centre_eV": -3.59, "lower_mark_eV": -7.0, "upper_mark_eV": -0.8}, "H 1s": {"electrons_per_atom": 0.6, "centre_eV": -5.19, "lower_mark_eV": -9.4, "upper_mark_eV": -1.5}, "C 2p": {"electrons_per_atom": 2.3, "centre_eV": -5.22, "lower_mark_eV": -8.5, "upper_mark_eV": -1.5}, "O 2p": {"electrons_per_atom": 4.7, "centre_eV": -2.93, "lower_mark_eV": -6.9, "upper_mark_eV": -0.4}, "F 2p": {"electrons_per_atom": 5.6, "centre_eV": -2.62, "lower_mark_eV": -3.4, "upper_mark_eV": -1.7}}, "shares_within_0.3_eV_of_the_valence_band_top_percent": {"O 2p": 77, "C 2p": 11, "H 1s": 6, "F 2p": 2, "Tb 5d": 1, "the rest": 3}, "shares_within_0.3_eV_of_the_conduction_band_bottom_percent": {"C 2p": 45, "O 2p": 23, "Tb 5d": 19, "H 1s": 8, "the rest": 5}, "shares_of_the_highest_filled_state_percent": {"O 2p": 77, "C 2p": 8, "H 1s": 8, "F 2p": 4, "the rest": 2}, "shares_of_the_lowest_empty_state_percent": {"C 2p": 45, "Tb 5d": 22, "O 2p": 20, "H 1s": 7, "the rest": 5}}, "structure": {"cell": {"a": 9.07, "b": 9.742, "c": 8.84, "beta": 119.51}, "sites": [["Tb", "4i", 0.1002, 0, 0.2368], ["H", "8j", 0.0497, 0.391, 0.2437], ["H", "8j", 0.1225, 0.3362, 0.958], ["H", "8j", 0.1693, 0.0778, 0.5856], ["C", "8j", 0.0874, 0.3755, 0.8287], ["C", "8j", 0.132, 0.2713, 0.7308], ["O", "4i", 0.2062, 0, 0.5423], ["O", "4i", 0.3255, 0, 0.16], ["O", "8j", 0.0793, 0.15, 0.7208], ["O", "8j", 0.2188, 0.3091, 0.6634], ["F", "4g", 0, 0.1319, 0]], "relaxed_in": "r²SCAN+rVV10", "starting_structure": "a measured one from the Crystallography Open Database"}, "ground_state": {"method": "r²SCAN+rVV10", "program": "our DFT code", "energy_above_hull_meV_per_atom": 132, "magnetic_order_without_4f_moments": "none"}, "notes_on_the_results": {"notes": ["The remaining notes are on the crystal's structure and ground state.", "Its volume ends 6% smaller than in the measured structure from which it began. The calculation leaves out thermal and zero-point expansion."]}, "run_times": {"this_property": ["Our DFT code, r²SCAN+rVV10 single point with density of states (36 atoms, 4×4×4 k-mesh, 648-point k-mesh for the density of states): 57 s on 16 vCPUs (AMD EPYC)."]}}